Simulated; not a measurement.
{"guest": "P", "face": "Al₃Sc(111)", "about": "P in place of Al, from the face inwards. That bears on whether it gathers at the face of a growing film of Al3Sc, or is buried in it. The face was cut from the crystal with a = 4.09 Å, with Al and Sc outermost.", "method": "Plane-wave PAW DFT in VASP 6.6.1, with its usual datasets at 450 eV. rev-vdW-DF2 made the structures, from the proposals of the learned potential PET-MAD. RPBE, BEEF-vdW and r²SCAN+rVV10 are single points on those, with all lengths scaled to each one's own lattice. The face is an ideal one, in a small cell with no other defect, and energies are electronic unless they say otherwise. The slab is Al54Sc18, 12.0 Å thick with its lowest 24 atoms held, in a cell of 0.87 nm² by 25.3 Å. Its k-mesh is 2×2 shifted for structures and 4×4 shifted for energies, which are extrapolated from a Gaussian smearing of 0.2 eV, and have a dipole correction. The slab's runs have no spin, and each state was tested for a magnet from one start in rev-vdW-DF2. Against rev-vdW-DF2's, lengths are +1.1% in RPBE, +0.1% in BEEF-vdW, -0.3% in r²SCAN+rVV10. The guest is counted from PH3 less 3/2 H2, in the gas, and the atom that it replaces from solid Al, which needn't be in equilibrium with this compound.", "search": "One Al atom was replaced in each of 3 of its planes. At each site, PET-MAD relaxed 32 starts up to 1.5 Å off the site, and DFT the lowest one or two that stayed within 2.4 Å of it and left the other atoms on theirs. Any structure in which whole planes of the film had slid was set aside, even if lower, since these values are for the unfaulted film. The guest may be lower between the atoms, on top of the face, or where a neighbour has filled the site, none of which is sought here, and nor is any barrier.", "known_errors": ["Our check against measurements, mostly quoted ones, had only lone atoms in pure metals, with no halogen and only two on a lattice site. It added the interstitials' zero-point energies. For the deepest H's energy against the enthalpy of solution in the bulk, in 14 cases (H), rev-vdW-DF2 was off by a mean 0.11 eV (24% of their mean size), and by 21% in the changes between them, which met our mark. The first figure is 42% in RPBE, 52% in BEEF-vdW and 23% in r²SCAN+rVV10. For the face's state against the deepest, beside the enthalpy of segregation, in 15 cases (C, S, Si and H), rev-vdW-DF2 was off by a mean 0.29 eV (23% of their mean size), and by 56% in the changes between them, which missed our mark. The first figure is 25% in RPBE, 25% in BEEF-vdW and 30% in r²SCAN+rVV10. Those on a lattice site were off by 0.70 eV (50%) and 0.75 eV (79%), against measurements that we had marked beforehand as weak.", "In random samples, the differences between a case's states and tops moved by a mean 0.01 eV (1% of their mean size) and at most 0.10 eV, in 174 cases, with two more k-points each way in rev-vdW-DF2. Lone atoms' formation energies then moved by a mean 0.01 eV (1% of their mean size) and at most 0.14 eV, in 171 cases. The Bader charges' grid wasn't tested.", "Our DFT code, a second code with its own datasets, differed on the energies between states and tops by a mean 0.02 eV (1% of their mean size) and at most 0.14 eV, in 122 cases, and in r²SCAN+rVV10 by a mean 0.02 eV (1% of their mean size) and at most 0.15 eV, in 122 cases. It didn't repeat the formation energies.", "On lattice sites, a larger slab moved those differences in rev-vdW-DF2 by a mean 0.11 eV (13% of their mean size) and at most 0.53 eV, in 18 cases, and the formation energies by a mean 0.09 eV (5% of their mean size) and at most 0.59 eV, in 20 cases.", "Between the atoms, a larger slab moved those differences in rev-vdW-DF2 by a mean 0.08 eV (4% of their mean size) and at most 0.37 eV, in 9 cases, and the formation energies by a mean 0.05 eV (4% of their mean size) and at most 0.20 eV, in 9 cases.", "With three times the starts, on the same potential, 1 of 119 states and 1 of 15 tops were new or over 0.05 eV lower."], "sites": [{"site_under_the_outermost_atoms_Å": 0.0, "the_guest_lies": "in the site", "formation_energy_eV": {"rev-vdW-DF2": -1.06, "RPBE": -0.52, "BEEF-vdW": -0.87, "r²SCAN+rVV10": -0.93, "range": "0.54 eV, 64% of their mean size", "signs": "agree"}, "energy_over_that_at_4.9_Å_eV": {"rev-vdW-DF2": -0.67, "RPBE": -0.71, "BEEF-vdW": -0.77, "r²SCAN+rVV10": -0.8, "range": "0.13 eV, 18% of their mean size", "signs": "agree"}, "in_rev-vdW-DF2": {"move_off_the_site_Å": 0.26, "height_over_the_clean_face's_outermost_atoms_Å": -0.25, "nearest_neighbours_Å": {"Sc": [2.74, 2.75, 2.84], "Al": [2.86, 2.86, 2.86, 2.86, 3.05, 3.06]}, "bader_charge_e": -1.47, "largest_move_of_a_film_atom_Å": 0.15, "it_and_its_neighbours_Å": "P 0.00 0.00 -0.25; Sc 2.34 -1.43 -0.26; Sc -2.41 1.31 -0.26; Sc -0.85 -1.46 -2.53; Al 2.46 1.45 -0.07; Al 0.03 2.86 -0.07; Al 1.65 -0.01 -2.59; Al -0.83 1.43 -2.59; Al -0.05 -3.05 -0.06; Al -2.62 -1.57 -0.06"}}, {"site_under_the_outermost_atoms_Å": 2.5, "the_guest_lies": "in the site", "formation_energy_eV": {"rev-vdW-DF2": -0.69, "RPBE": -0.08, "BEEF-vdW": -0.39, "r²SCAN+rVV10": -0.44, "range": "0.61 eV, 152% of their mean size", "signs": "agree"}, "energy_over_that_at_4.9_Å_eV": {"rev-vdW-DF2": -0.3, "RPBE": -0.26, "BEEF-vdW": -0.29, "r²SCAN+rVV10": -0.31, "range": "0.05 eV, 17% of their mean size", "signs": "agree"}, "in_rev-vdW-DF2": {"move_off_the_site_Å": 0.11, "height_over_the_clean_face's_outermost_atoms_Å": -2.61, "nearest_neighbours_Å": {"Sc": [2.65, 2.69, 2.74, 2.74], "Al": [2.87, 2.87, 2.94, 2.95, 3.07, 3.07, 3.16, 3.16]}, "bader_charge_e": -1.53, "largest_move_of_a_film_atom_Å": 0.3, "it_and_its_neighbours_Å": "P 0.00 0.00 -2.61; Sc 0.80 1.38 -0.49; Sc -0.77 -1.33 -4.82; Sc -2.34 1.43 -2.59; Sc 2.41 -1.31 -2.59; Al -2.48 -1.44 -2.47; Al 0.00 -2.87 -2.47; Al 1.73 0.09 -4.99; Al -0.79 1.55 -4.99; Al 2.65 1.55 -2.58; Al 0.02 3.07 -2.58; Al 0.83 -1.48 0.05; Al -1.70 -0.02 0.05"}}, {"site_under_the_outermost_atoms_Å": 4.9, "the_guest_lies": "in the site", "formation_energy_eV": {"rev-vdW-DF2": -0.39, "RPBE": 0.19, "BEEF-vdW": -0.1, "r²SCAN+rVV10": -0.13, "range": "0.58 eV, 286% of their mean size", "signs": "differ"}, "in_rev-vdW-DF2": {"move_off_the_site_Å": 0.06, "height_over_the_clean_face's_outermost_atoms_Å": -4.97, "nearest_neighbours_Å": {"Sc": [2.7, 2.73, 2.77, 2.77], "Al": [2.92, 2.92, 2.95, 2.95, 2.97, 2.97, 3.06, 3.06]}, "bader_charge_e": -1.52, "largest_move_of_a_film_atom_Å": 0.23, "it_and_its_neighbours_Å": "P 0.00 0.00 -4.97; Sc 0.78 1.35 -2.77; Sc -0.79 -1.37 -7.20; Sc 2.39 -1.38 -4.93; Sc -2.40 1.38 -4.93; Al 1.71 0.05 -7.35; Al -0.81 1.50 -7.35; Al -0.01 -2.95 -4.91; Al -2.55 -1.48 -4.91; Al 2.56 1.49 -4.97; Al 0.01 2.97 -4.97; Al 0.86 -1.51 -2.46; Al -1.74 -0.01 -2.46"}}], "run_times": ["rev-vdW-DF2 single points on a crystal at several volumes in VASP, 2 runs (1 to 4 atoms): 364 to 396 s each on 16 vCPUs (AMD EPYC).", "RPBE single points on a crystal at several volumes in VASP, 2 runs (1 to 4 atoms): 19 to 30 s each on 16 vCPUs (AMD EPYC).", "BEEF-vdW single points on a crystal at several volumes in VASP, 2 runs (1 to 4 atoms): 347 to 408 s each on 16 vCPUs (AMD EPYC).", "r²SCAN+rVV10 single points on a crystal at several volumes in VASP, 2 runs (1 to 4 atoms): 100 to 170 s each on 16 vCPUs (AMD EPYC).", "a search with the learned potential PET-MAD, 4 runs (72 atoms): 63 to 72 s each on 16 vCPUs (AMD EPYC).", "rev-vdW-DF2 relaxation of a slab in VASP, with the learned potential PET-MAD choosing the steps, 6 runs (72 atoms): 322 to 1,352 s each on 16 vCPUs (AMD EPYC, Intel Xeon).", "rev-vdW-DF2 single point on a slab in VASP, with Bader's charges by critic2, 4 runs (72 atoms): 533 to 687 s each on 16 vCPUs (AMD EPYC).", "RPBE, BEEF-vdW and r²SCAN+rVV10 single points on a slab in VASP, 4 runs (72 atoms): 2,250 to 3,623 s each on 16 vCPUs (AMD EPYC, Intel Xeon).", "rev-vdW-DF2 test for spin in VASP, 4 runs (72 atoms): 723 to 909 s each on 16 vCPUs (AMD EPYC).", "rev-vdW-DF2 relaxation of a molecule, and its single points in four functionals, in VASP, 2 runs (2 to 4 atoms): 132 to 197 s each on 16 vCPUs (AMD EPYC)."]}